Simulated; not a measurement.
{"formula": "Na3Sm3HfS8", "space_group": "R-3m", "property": "effective masses", "method": {"name": "r²SCAN without spin–orbit coupling or phonons, as the bare bands' conductivity masses, averaged over each edge's carriers at 300 K", "program": "Our DFT code and BoltzTraP2 26.3.1", "known_error": "We have no test with 4f electrons in the core, and in our tests against HSE06 with spin–orbit coupling, r²SCAN's mean masses were 8% off for the electrons of 12 semiconductors and 13% off for the holes of nine, which were mostly too light."}, "notes": ["A carrier's mass is the harmonic mean over directions.", "The distance to the next band is the least at one k-point, among the states within 0.1 eV of the edge.", "Real 4f levels, which are left out, can lie within the gap, and then take the place of a band edge.", "Spin–orbit coupling splits a degenerate valence top, and can make the holes' density-of-states mass lighter.", "The remaining notes are on the crystal's structure and ground state.", "Sm is calculated as trivalent, with its 4f electrons held in the core, so their moment and levels are left out. Its PAW file is pslibrary's, regenerated with an added f projector that was set by agreement with VASP.", "Sm's empty 4f level may really lie below the conduction band, and narrow the gap.", "The gap in r²SCAN is usually too narrow, unless a real 4f level lies inside it.", "The ground state's values with spin–orbit coupling are our DFT code's without it, plus the changes that VASP finds in r²SCAN, since our DFT code can't add it with our PAW files that hold 4f electrons in the core."], "structure": {"cell": {"a": 7.985, "c": 19.98}, "sites": [["Na", "9d", 0.5, 0, 0.5], ["Sm", "9e", 0.5, 0, 0], ["Hf", "3a", 0, 0, 0], ["S", "6c", 0, 0, 0.2554], ["S", "18h", 0.1541, 0.8459, 0.073]], "relaxed_in": "r²SCAN", "starting_structure": "a calculated one from the Alexandria database"}, "values": {"electron_mass_mₑ": 0.62, "electron_masses_by_direction_mₑ": {"in the ab plane": 0.46, "along c": 2.0}, "electron_density_of_states_mass_mₑ": 0.7, "effective_density_of_conduction_states_at_300_K_per_cm3": 1.5e+19, "conduction_bottom_at": "Γ", "distance_to_the_next_conduction_band_eV": 0.25, "hole_mass_mₑ": 1.2, "hole_masses_by_direction_mₑ": {"in the ab plane": 1.0, "along c": 1.7}, "hole_density_of_states_mass_mₑ": 3.1, "effective_density_of_valence_states_at_300_K_per_cm3": 1.3e+20, "valence_top_at": "Γ", "distance_to_the_next_valence_band_eV": 0.0}, "ground_state": {"method": "r²SCAN", "program": "our DFT code", "energy_above_hull_meV_per_atom": 9, "magnetic_order_without_4f_moments": "none"}, "notes_on_the_results": {"notes": ["Two bands meet at the valence top, to within 5 meV."]}, "run_times": {"this_property": ["Our DFT code, r²SCAN single point with band energies (15 atoms, 3×3×3 k-mesh, bands at 28 k-points): 22 s on 4 vCPUs (Intel Xeon).", "Our DFT code, r²SCAN single point with band energies, 5 runs (15 atoms, 3×3×3 k-mesh): from 10 s (bands at 73 k-points) to 28 s (bands at 320 k-points) on 16 vCPUs (Intel Xeon), summing to 89 s.", "BoltzTraP2, band interpolation and Boltzmann transport (15 atoms, 7 bands, 499 irreducible k-points): 18 s on 4 vCPUs (AMD EPYC).", "Together these used 26 vCPU-minutes."]}}